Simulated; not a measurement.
{"formula": "YCuZnP2", "space_group": "P3m1", "property": "relaxed structure and formation energy", "method": {"name": "r²SCAN", "program": "dft", "known_error": "On compounds other than oxides and halides in our tests, it missed measured formation enthalpies by 0.06 eV per atom and volumes by 1.6% on average. Its competing phases and elements may have used any of our builds. Put on one zero, their energies agreed within 0.13 meV per atom in nine of ten, but about one magnetic run in fifty ended in another state."}, "notes": ["A learned potential took the relaxation's first steps, and DFT finished it. No distortion of lower symmetry was looked for, except any that an order of spins or orbitals brings, so the crystal may be unstable against one.", "The hull is built from a list of measured and predicted phases of these elements, in the same method. Most of those were relaxed by a learned potential and then loosely by DFT, which in a few left the potential's cell as it was.", "In our tests the cohesive energies of 22 transition metals missed by 0.4 eV per atom on average, and a compound carries its elements' errors in proportion.", "A label such as P1 counts that element's sites, in the structure's order.", "Our list of phases has no other structure of this formula, so none was compared.", "The relaxed crystal is itself among the listed phases, one from the Materials Project."], "caution": "Some of these results are doubtful; see the notes after them.", "values": {"formation_energy_eV_per_atom": -0.914, "energy_above_hull_meV_per_atom": 0, "cohesive_energy_eV_per_atom": 4.17, "band_gap_eV": 0.18, "gap_is_direct": false, "least_direct_gap_eV": 0.94, "density_g_per_cm3": 5.25, "volume_Å3_per_atom": 17.71, "magnetic_order": "none", "dimensions_of_bonding": 3, "is_polar": true, "nearest_neighbours_Å": {"Cu–P": 2.38, "Zn–P": 2.4, "Y–P": 2.78}, "neighbours": {"Y": "6 P (3 at 2.78 and 3 at 2.90 Å) and 3 Cu at 3.21 Å [YP₆ octahedron]", "Cu": "4 P (3 at 2.38 and 1 at 2.51 Å), 3 Zn at 2.86 Å and 3 Y at 3.21 Å [CuP₄ tetrahedron]", "Zn": "4 P (1 at 2.40 and 3 at 2.41 Å) and 3 Cu at 2.86 Å [ZnP₄ tetrahedron]", "P1": "3 Zn at 2.41 Å, 1 Cu at 2.51 Å and 3 Y at 2.90 Å", "P2": "3 Cu at 2.38 Å, 1 Zn at 2.40 Å and 3 Y at 2.78 Å"}, "shortest_distances_of_other_pairs_Å": {"Y–Zn": 3.43, "Y–Y": 3.95, "Cu–Cu": 3.95, "Zn–Zn": 3.95}, "lowest_mixture_of_other_formulas": [{"formula": "Y2Cu3P3", "space_group": "Pnma", "share_of_atoms": 0.533, "formation_energy_eV_per_atom": -1.001, "structure_is_by_analogy": true}, {"formula": "YZn3P3", "space_group": "P6_3/mmc", "share_of_atoms": 0.467, "formation_energy_eV_per_atom": -0.75, "structure_is_from": "the Materials Project"}], "energy_above_that_mixture_meV_per_atom": -30}, "structure": {"cell": {"a": 3.954, "c": 6.54}, "sites": [["Y", "1a", 0, 0, 0], ["Cu", "1b", "1/3", "2/3", 0.3443], ["Zn", "1c", "2/3", "1/3", 0.6078], ["P", "1b", "1/3", "2/3", 0.7277], ["P", "1c", "2/3", "1/3", 0.2415]], "relaxed_in": "r²SCAN", "before_relaxation": {"source": "a calculated one from the Materials Project", "space_group": "P3m1", "cell": {"a": 3.955, "c": 6.532}, "sites": [["Y", "1a", 0, 0, 0], ["Cu", "1b", "1/3", "2/3", 0.345], ["Zn", "1c", "2/3", "1/3", 0.608], ["P", "1b", "1/3", "2/3", 0.7278], ["P", "1c", "2/3", "1/3", 0.2418]]}}, "notes_on_the_results": {"notes": ["With a gap as narrow as this crystal's, r²SCAN can put the wrong valley lowest, as it does in Ge.", "Through its 6 P, Y shares edges with 6 Y, 3 Cu and 3 Zn, and corners with 6 Cu and 6 Zn. Through its 4 P, Cu shares edges with 3 Y and 3 Zn, and corners with 6 Y and 6 Cu (Cu–P–Cu 112°). Through its 4 P, Zn shares edges with 3 Y and 3 Cu, and corners with 6 Y and 6 Zn (Zn–P–Zn 110°).", "The formation energy is relative to hcp Y (ferromagnetic in r²SCAN, unlike the real metal; the moments lower that metal by about 40 meV per Y atom), fcc Cu, hcp Zn and black P (measured enthalpies usually start from red P or else from white P, which lies higher).", "No moments survive from a start with parallel spins.", "The band gap is indirect, from Γ to L. The least direct gap lies at Γ.", "In r²SCAN, a gap as narrow as this crystal's is often half the real one, or less."]}, "run_times": {"relaxation_and_ground_state": ["r²SCAN single point, 5 runs (5 atoms): from 6 s (144 k-points, spin-polarised) to 8 s (450 k-points) on 4 vCPUs (AMD EPYC), summing to 33 s.", "r²SCAN relaxation (5 atoms, 243 k-points, 5 steps): 8 s on 4 vCPUs (AMD EPYC).", "r²SCAN single point with band energies, 2 runs (5 atoms, 288 k-points): 5 s (bands at 9 k-points) and 11 s (bands at 162 k-points) on 4 vCPUs (AMD EPYC).", "Together these used 3.8 vCPU-minutes."]}}